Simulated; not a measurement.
{"what": "The passage of one Ti atom through monolayer 1H-WS₂ with O in place of one S of the upper face.", "series": ["Metals through monolayer 1H-WS₂ with O in place of one S of the upper face (the metal changes)", "Ti through openings in monolayer 1H-WS₂ (the opening changes)", "Ti through sheets with O in place of one chalcogen of the upper face (the sheet changes)"], "method": "Plane-wave PAW DFT in our DFT code, with a smooth cutoff about 540 eV, Gaussian smearing of 0.01 eV, a dipole correction and a search for lower electronic states at each minimum and top. Structures, and every value that names no other method, are from r²SCAN+rVV10 on Γ alone, at its own lattice constant. The values of HSE06+rVV10, rev-vdW-DF2, RPBE are single points at those structures, and not their own minima or saddles. HSE06's rVV10 has our DFT code's own fitted damping. RPBE has no dispersion. Each value under energies includes the change that r²SCAN+rVV10 gave on a Γ-centred 3×3 k-mesh. The periodic cell is neutral, with one guest, and the sheet free-standing, with no substrate, metal film or field. Energies are static, with no zero-point or thermal terms, and with collinear spin and no spin–orbit coupling.", "search": "The learned potential PET-MAD-S 1.6 proposed the structures: it dropped the atom on up to ten spots of each face (or of one, where they're alike) and put it at 16 random places in the sheet, all within 2.4 Å of the defect's middle, and relaxed 14 ways through, of which 3 had their minima relaxed in DFT. The minima and tops given here were then relaxed in r²SCAN+rVV10, with every atom free and the cell fixed, the tops by a climbing elastic band. The atom was also dropped into the widest channel in r²SCAN+rVV10 itself. The path is the lowest over all those hops, which may be joined through copies by symmetry. Hops that looked far lower than the highest weren't climbed. No path was tried on which the atom stays behind in place of one of the sheet's, so a lower route may exist.", "lab_check": "The barriers are unchecked, as we found no measured one for a metal's passage through a known opening. Against related measurements, mostly on supported sheets or bulk crystals, r²SCAN+rVV10 missed two of our marks. Taking a top under the free atom's energy plus 0.3 eV as passable, it gave 4 of 5 reported outcomes (3 of them inferred with DFT's help), but not the only one that was blocked, Au at bilayer silica. For K on graphene it gave a binding 46% (0.46 eV) stronger, and a height just over 7% lower, than those on graphite, against marks of 25% and 7%. It met our marks on 6 bond lengths in graphene's holes (1.2% off on average; 4 are EXAFS fits of N-doped carbon powders) and on adatoms' sites and magnetism (5 of 6 right, but not Co's site).", "known_errors": "The search can miss a lower path or minimum. A second one, with other random starts and twice the effort, moved 5 of 58 random cases' barriers by over 0.1 eV: one down by 0.4 eV (53%), and four up by 8 to 14%. Another learned potential led DFT to a barrier over 0.1 eV lower in 2 of 27 (by 4 to 5%), and to such a deeper minimum in 1 of 28 (by 7% of its binding). Cells about twice as large moved 10 barriers by 0.05 eV on average (1.5% of their mean, but 45% of the smallest), and their binding energies by up to 7%, though the cases that depend most on the k-mesh weren't among them. In 4 cases VASP, on the same structures, differed by up to 0.02 eV in the barrier (at most 8%) and up to 0.13 eV in the binding energy (29% of that one).", "definitions": "A minimum counts if the guest has pulled none of the sheet's atoms from its place and lies within 3.2 Å of the defect's axis, or else only where no other was found. A landing is the lowest such one that an atom dropped from that side relaxed into, which can lie within the sheet, or at which the proposed paths stopped at over 2.1 Å from the middle on that side, if the way from there has the same top. A barrier is the path's top over that landing, so it leaves out the energy to get away again afterwards. The binding energy is the free atom's and the empty sheet's, less that of the deepest minimum that counts, which needn't lie on the path. A height is over the sheet's middle plane, as that lies about the atom. The solid metal is hcp Ti.", "empty_sheet": {"cell": "W27S53O1", "unstrained_lattice_constant_A": 3.17, "faces_are_alike": false, "widest_straight_channel_radius_to_the_nuclei_A": 1.78, "cell_moment_muB": {"r²SCAN+rVV10": 0.0, "HSE06+rVV10": 0.0, "rev-vdW-DF2": 0.0, "RPBE": 0.0}, "highest_filled_and_lowest_empty_level_from_the_upper_vacuum_eV": {"r²SCAN+rVV10": [-5.95, -4.04], "HSE06+rVV10": [-6.23, -3.89]}, "about": "This is the lowest form that was found from starts near the plain cut. One whose atoms have hopped to other sites could be lower.", "largest_move_as_the_opening_relaxed_A": 0.17}, "free_atom_moment_muB": {"r²SCAN+rVV10": 4.0, "HSE06+rVV10": 2.0, "rev-vdW-DF2": 3.47, "RPBE": 3.67}, "outcome": "In r²SCAN+rVV10 the cell's moment is 2 μB at the upper landing and 0 at the top, so the barrier assumes that the spin changes freely on the way.", "energies": {"barrier_from_above_eV": {"r²SCAN+rVV10": 3.32, "HSE06+rVV10": 3.29, "rev-vdW-DF2": 3.29, "RPBE": 3.55}, "barrier_from_below_eV": {"r²SCAN+rVV10": 2.46, "HSE06+rVV10": 2.23, "rev-vdW-DF2": 2.34, "RPBE": 2.79}, "binding_energy_eV": {"r²SCAN+rVV10": 2.73, "HSE06+rVV10": 2.7, "rev-vdW-DF2": 3.12, "RPBE": 2.3}, "top_over_the_free_atom_eV": {"r²SCAN+rVV10": 0.58, "HSE06+rVV10": 0.59, "rev-vdW-DF2": 0.17, "RPBE": 1.25}, "deepest_minimum_over_the_solid_metal_eV": {"r²SCAN+rVV10": 2.14}, "top_over_the_solid_metal_eV": {"r²SCAN+rVV10": 5.46}, "deepest_minimum_over_an_adatom_on_the_perfect_sheet_eV": {"r²SCAN+rVV10": -0.86, "HSE06+rVV10": -1.05, "rev-vdW-DF2": -0.95, "RPBE": -0.76}, "top_over_an_adatom_on_the_perfect_sheet_eV": {"r²SCAN+rVV10": 2.46, "HSE06+rVV10": 2.24, "rev-vdW-DF2": 2.34, "RPBE": 2.79}}, "agreement": {"barrier_from_above": "The 4 functionals span 0.26 eV (8% of r²SCAN+rVV10's value), and agree on the sign.", "binding_energy": "The 4 functionals span 0.82 eV (30% of r²SCAN+rVV10's value), and agree on the sign.", "top_over_the_free_atom": "The 4 functionals span 1.08 eV (186% of r²SCAN+rVV10's value), and agree on the sign."}, "rates": {"about": "log₁₀ of the passages a second of an atom at the upper landing, by Arrhenius's law with an assumed, and not calculated, attempt frequency of 10¹³ per second. It leaves out getting away on the far side, and the atom's leaving by easier ways.", "at_100_C": {"r²SCAN+rVV10": -31.8, "HSE06+rVV10": -31.4, "rev-vdW-DF2": -31.4, "RPBE": -34.9, "spread_in_decades": 3.5}, "at_400_C": {"r²SCAN+rVV10": -11.9, "HSE06+rVV10": -11.6, "rev-vdW-DF2": -11.6, "RPBE": -13.6, "spread_in_decades": 1.9}}, "landing_from_above": {"height_A": 2.24, "nearest_neighbours_A": {"O": [1.83], "S": [2.46, 2.46], "W": [2.62, 3.35, 3.35]}, "guest_hirshfeld_moment_muB": 1.44, "guest_bader_charge_e": 1.32, "sheet_bonds_opened": ["O–W from 2.06 to 3.08 Å"], "largest_move_of_a_sheet_atom_A": 0.76, "cell_moment_muB": {"r²SCAN+rVV10": 2.0, "HSE06+rVV10": 2.0, "rev-vdW-DF2": 2.0, "RPBE": 2.0}, "highest_filled_and_lowest_empty_level_from_the_upper_vacuum_eV": {"r²SCAN+rVV10": [-4.4, -3.76], "HSE06+rVV10": [-4.64, -3.58]}}, "landing_from_below": {"height_A": -3.04, "nearest_neighbours_A": {"S": [2.36, 2.38, 2.4], "W": [3.02]}, "guest_hirshfeld_moment_muB": 2.26, "guest_bader_charge_e": 1.1, "largest_move_of_a_sheet_atom_A": 0.13, "cell_moment_muB": {"r²SCAN+rVV10": 4.0, "HSE06+rVV10": 4.0, "rev-vdW-DF2": 4.0, "RPBE": 4.0}, "highest_filled_and_lowest_empty_level_from_the_upper_vacuum_eV": {"r²SCAN+rVV10": [-4.44, -4.08], "HSE06+rVV10": [-4.51, -3.92]}}, "top_of_the_path": {"height_A": 0.64, "nearest_neighbours_A": {"O": [1.85], "S": [2.41, 2.41], "W": [2.44, 2.62, 2.98, 3.01]}, "guest_hirshfeld_moment_muB": 0.0, "guest_bader_charge_e": 1.52, "sheet_bonds_opened": ["O–W from 2.06 to 4.18 Å", "S–W from 2.41 to 3.60 Å"], "sheet_bonds_made": ["S–W from 4.07 to 2.53 Å", "S–W from 4.02 to 2.58 Å"], "largest_move_of_a_sheet_atom_A": 1.57, "cell_moment_muB": {"r²SCAN+rVV10": 0.0, "HSE06+rVV10": 0.0, "rev-vdW-DF2": 0.0, "RPBE": 0.0}, "highest_filled_and_lowest_empty_level_from_the_upper_vacuum_eV": {"r²SCAN+rVV10": [-5.14, -4.42], "HSE06+rVV10": [-5.53, -4.27]}, "energy_of_bending_the_sheet_alone_eV": 7.62}, "path": {"about": "From above to below, in r²SCAN+rVV10, without the finer mesh. Energies count from the landing from above, and the images' include the smearing's entropy.", "steps": [{"minimum_eV": 0.0, "height_A": 2.24, "nearest_neighbours_A": {"O": [1.83], "S": [2.46, 2.46], "W": [2.62, 3.35, 3.35]}}, {"hop": "climbed", "top_eV": 3.24, "images_height_A": [2.24, 1.45, 0.64, 0.04, -0.35, -0.65, -1.33, -2.5, -3.04], "images_eV": [0.0, 1.29, 3.24, 2.91, 2.87, 3.06, 2.88, 1.22, 0.86], "images_cell_moment_muB": [2.0, 0.0, 0.0, 0.0, 0.0, 0.0, 0.0, 2.0, 4.0], "its_dips_relaxed": [{"minimum_eV": 2.77, "height_A": -0.14, "nearest_neighbours_A": {"O": [1.89], "S": [2.27, 2.69, 2.69], "W": [2.36, 2.71, 2.71, 3.27, 3.27]}}]}, {"minimum_eV": 0.86, "height_A": -3.04, "nearest_neighbours_A": {"S": [2.36, 2.38, 2.4], "W": [3.02]}}], "crosses_this_far_from_the_axis_A": 1.1, "higher_paths_tops_eV": [3.67]}, "structures": {"about": "Cartesian positions in Å, from r²SCAN+rVV10, of the guest and of 24 of the sheet's atoms about its way.", "cell": [[14.265, 8.236, 0.0], [-14.265, 8.236, 0.0], [0.0, 0.0, 17.0]], "empty": ["W 3.15 -1.82 -0.02", "W 1.52 0.88 -0.08", "S 3.10 0.01 1.53", "S 3.17 0.01 -1.59", "S -4.74 2.74 1.57", "W -1.52 0.88 -0.08", "O 0.00 0.00 1.01", "S 0.00 0.00 -1.73", "W -3.16 3.64 0.00", "S -1.55 2.68 1.53", "S -1.60 2.74 -1.59", "W 0.00 3.64 -0.02", "S 1.55 2.68 1.53", "S 1.60 2.74 -1.59", "W 3.16 3.64 0.00", "W -3.15 -1.82 -0.02", "S -1.54 -2.68 1.53", "S -1.57 -2.75 -1.59", "W 0.00 -1.76 -0.08", "S 1.54 -2.68 1.53", "S 1.57 -2.75 -1.59", "W -4.74 0.92 0.00", "S -3.10 0.01 1.53", "S -3.17 0.01 -1.59"], "landing_from_above": ["Ti -0.90 0.52 2.27", "W 3.19 -1.84 0.00", "W 1.59 0.85 0.06", "S 3.23 -0.02 1.58", "S 3.16 0.01 -1.54", "S -4.78 2.76 1.51", "W -1.74 1.00 -0.17", "O 0.52 -0.30 1.47", "S -0.03 0.02 -1.50", "W -3.21 3.67 -0.06", "S -1.60 2.75 1.52", "S -1.58 2.84 -1.66", "W 0.00 3.66 -0.01", "S 1.54 2.70 1.60", "S 1.59 2.69 -1.52", "W 3.15 3.64 0.04", "W -3.18 -1.83 -0.01", "S -1.57 -2.68 1.60", "S -1.54 -2.72 -1.52", "W 0.06 -1.80 0.06", "S 1.63 -2.78 1.58", "S 1.57 -2.74 -1.54", "W -4.78 0.94 -0.06", "S -3.18 0.01 1.52", "S -3.26 -0.05 -1.66"], "landing_from_below": ["Ti -1.65 0.99 -3.14", "W 3.15 -1.82 -0.02", "W 1.52 0.89 -0.09", "S 3.09 0.01 1.53", "S 3.18 0.01 -1.59", "S -4.74 2.74 1.57", "W -1.52 0.89 -0.12", "O -0.01 0.00 0.96", "S 0.05 -0.05 -1.83", "W -3.18 3.66 -0.01", "S -1.56 2.67 1.50", "S -1.61 2.83 -1.67", "W 0.02 3.64 -0.03", "S 1.55 2.68 1.53", "S 1.61 2.75 -1.61", "W 3.17 3.65 0.00", "W -3.13 -1.84 -0.02", "S -1.54 -2.69 1.54", "S -1.57 -2.77 -1.60", "W 0.00 -1.78 -0.08", "S 1.54 -2.68 1.54", "S 1.58 -2.77 -1.59", "W -4.75 0.94 0.00", "S -3.08 0.01 1.50", "S -3.20 -0.01 -1.61"], "top_of_the_path": ["Ti -0.72 0.92 0.71", "W 3.27 -1.87 -0.02", "W 1.81 0.80 0.03", "S 3.33 -0.10 1.60", "S 3.29 -0.05 -1.60", "S -4.66 2.66 1.41", "W -2.92 1.60 -0.09", "O 0.51 -0.32 1.33", "S 0.06 0.04 -1.39", "W -3.13 4.07 -0.08", "S -1.62 2.98 1.58", "S -1.50 2.85 -1.56", "W 0.08 3.74 0.03", "S 1.59 2.65 1.61", "S 1.64 2.69 -1.51", "W 3.18 3.61 0.05", "W -3.18 -1.86 0.02", "S -1.53 -2.69 1.59", "S -1.53 -2.69 -1.52", "W 0.13 -1.86 0.05", "S 1.71 -2.80 1.57", "S 1.63 -2.76 -1.56", "W -5.15 0.62 -0.04", "S -3.30 -0.05 1.59", "S -3.40 -0.11 -1.64"]}, "run_times": ["relaxation with r²SCAN+rVV10 in our DFT code (3 atoms): 5 s on 8 vCPUs (AMD EPYC).", "starting structures, relaxed by the learned potential PET-MAD-S 1.6 (81 atoms): 51 s on 4 vCPUs (AMD EPYC).", "r²SCAN+rVV10 relaxations in our DFT code, with searches for lower electronic states, 18 runs (81 to 82 atoms): 87 to 1,192 s each on 16 vCPUs (AMD EPYC, Intel Xeon).", "a search for resting places and paths, by the learned potential PET-MAD-S 1.6 (82 atoms): 1,849 s on 8 vCPUs (AMD EPYC).", "r²SCAN+rVV10 climbing elastic band in our DFT code, with a search for lower electronic states at its top, 3 runs (82 atoms): 2,094 to 3,021 s each on 16 vCPUs (AMD EPYC).", "single points in our DFT code, with searches for lower electronic states, by r²SCAN+rVV10, rev-vdW-DF2, RPBE, 5 runs (1 to 82 atoms): 380 to 1,491 s each on 16 vCPUs (AMD EPYC, Intel Xeon).", "HSE06+rVV10 single point in our DFT code, started from r²SCAN+rVV10's, with searches for lower electronic states, 5 runs (1 to 82 atoms): 30 to 58 s each on one H200.", "single points in our DFT code, with searches for lower electronic states, by r²SCAN+rVV10 (81 atoms): 356 s on 16 vCPUs (AMD EPYC).", "r²SCAN+rVV10 single points of the free atom in our DFT code, from 2 starts of its spin, with searches for lower electronic states (1 atoms): 177 s on 8 vCPUs (Intel Xeon).", "rev-vdW-DF2 single points of the free atom in our DFT code, from 2 starts of its spin, with searches for lower electronic states (1 atoms): 237 s on 8 vCPUs (Intel Xeon).", "RPBE single points of the free atom in our DFT code, from 2 starts of its spin, with searches for lower electronic states (1 atoms): 212 s on 8 vCPUs (Intel Xeon).", "HSE06+rVV10 single points of the free atom in our DFT code, from 2 starts of its spin, with searches for lower electronic states (1 atoms): 242 s on 8 vCPUs (AMD EPYC).", "r²SCAN+rVV10 relaxation of the solid metal in our DFT code (2 atoms): 27 s on 8 vCPUs (AMD EPYC)."]}